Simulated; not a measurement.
{"formula": "Sr4MgAg", "space_group": "P2_1/m", "property": "relaxed structure and formation energy", "method": {"name": "r²SCAN", "program": "dft", "known_error": "On alloys and other crystals with few anions or none in our tests, it missed measured formation enthalpies by 0.05 eV per atom and volumes by 1.5% on average. Its competing phases and elements may have used any of our builds. Put on one zero, their energies agreed within 0.13 meV per atom in nine of ten, but about one magnetic run in fifty ended in another state."}, "notes": ["A learned potential took the relaxation's first steps, and DFT finished it. No distortion of lower symmetry was looked for, except any that an order of spins or orbitals brings, so the crystal may be unstable against one.", "In our tests the cohesive energies of 22 transition metals missed by 0.4 eV per atom on average, and a compound carries its elements' errors in proportion.", "The states at the Fermi level are averaged over about 0.1 eV.", "A label such as Sr1 counts that element's sites, in the structure's order."], "values": {"formation_energy_eV_per_atom": null, "cohesive_energy_eV_per_atom": 2.02, "band_gap_eV": 0.0, "states_at_fermi_level_per_eV_per_atom": 0.82, "unenhanced_sommerfeld_coefficient_mJ_per_K2_per_mol_of_atoms": 1.93, "density_g_per_cm3": 3.23, "volume_Å3_per_atom": 41.36, "magnetic_order": "ferrimagnetic", "kind_of_order_is_decided_in_this_method": false, "net_moment_μB_per_formula_unit": 0.25, "dimensions_of_bonding": 3, "is_polar": false, "nearest_neighbours_Å": {"Sr–Ag": 3.25, "Sr–Mg": 3.5}, "neighbours": {"Sr1": "2 Ag at 3.25 and 3.50 Å, 1 Mg at 3.50 Å and 7 Sr at 4.06 to 4.28 Å", "Sr2": "1 Ag at 3.50 Å, 4 Mg (2 at 3.80 and 2 at 4.08 Å) and 7 Sr at 3.98 to 4.26 Å", "Sr3": "2 Ag at 3.27 and 3.37 Å (85° apart), 3 Mg (1 at 3.73 and 2 at 4.13 Å) and 8 Sr at 3.84 to 4.28 Å", "Mg": "11 Sr at 3.50 to 4.13 Å", "Ag": "7 Sr at 3.25 to 3.50 Å"}, "energy_above_hull_meV_per_atom": null}, "structure": {"cell": {"a": 6.483, "b": 8.07, "c": 9.681, "beta": 101.54}, "sites": [["Sr", "2e", 0.1338, 0.25, 0.0583], ["Sr", "2e", 0.7857, 0.25, 0.6354], ["Sr", "4f", 0.329, 0.512, 0.7506], ["Mg", "2e", 0.2238, 0.25, 0.4268], ["Ag", "2e", 0.6249, 0.25, 0.9592]], "relaxed_in": "r²SCAN", "before_relaxation": {"source": "a calculated one from the Alexandria database", "space_group": "P2_1/m", "cell": {"a": 6.515, "b": 7.881, "c": 9.729, "beta": 100.23}, "sites": [["Sr", "2e", 0.1423, 0.25, 0.0625], ["Sr", "2e", 0.79, 0.25, 0.6365], ["Sr", "4f", 0.3261, 0.5107, 0.7475], ["Mg", "2e", 0.2308, 0.25, 0.4275], ["Ag", "2e", 0.6341, 0.25, 0.9591]]}}, "notes_on_the_results": {"notes": ["The energy above the hull has no value, since the competing phases weren't searched for spins that no one atom holds, which could lower them too. Nor were the elements, so the formation energy, which such spins could change by much of its size, has no value either.", "The magnetic order is undecided, since the lowest states are too close to rank with confidence. The spin density's absolute value adds up to 1.36 μB per formula unit, and the moments within atomic spheres, without their signs, to 0.11. Before it's relaxed, this state lies 3.6 meV per atom below the one without spin, and 3.4 on a finer k-mesh. DFT often gives a metal weak moments that the real one lacks, so this one's may not be real.", "The lowest antiferromagnetic state lies 1.2 meV per atom above this one, with the full k-points and before either is relaxed."]}, "run_times": {"relaxation_and_ground_state": ["The learned potential PET-MAD, first guess at the structure, which DFT may not use (12 atoms): 16 s on 4 vCPUs (AMD EPYC).", "r²SCAN single point, 2 runs (12 atoms): 27 s (72 k-points, light settings) and 60 s (24 k-points, spin-polarised) on 4 vCPUs (AMD EPYC).", "r²SCAN single point (12 atoms, 72 k-points, spin-polarised, light settings): 32 s on 16 vCPUs (AMD EPYC).", "r²SCAN relaxation, 2 runs (12 atoms): 19 s (168 k-points, 3 steps) and 21 s (90 k-points, 5 steps) on 16 vCPUs (AMD EPYC).", "r²SCAN single point, 26 runs: from 38 s (12 atoms, 48 k-points, light settings) to 14 min (12 atoms, 490 k-points, spin-polarised) on 4 vCPUs (Intel Xeon), summing to 1.9 h.", "r²SCAN relaxation (12 atoms, 192 k-points, spin-polarised, 4 steps): 2.2 min on 16 vCPUs (Intel Xeon).", "r²SCAN single point with band energies (12 atoms, 192 k-points, bands at 171 k-points, spin-polarised): 83 s on 16 vCPUs (Intel Xeon).", "Together these used 8.9 vCPU-hours."]}}